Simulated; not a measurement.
{"material": "amorphous SiO₂/largely crystalline HfO₂ with an oxide layer of 75% Pb and 25% Sr", "family": "dipole layers between amorphous silica and largely crystalline hafnia", "design": {"dopant": "Pb", "codopant": "Sr", "share": 25}, "added_cations_1e14_per_cm2": {"Pb": 5.44, "Sr": 1.81}, "method": "Learned potentials made this structure. NEP89 quenched the two films, and PET-MAD relaxed them, and then, with every mass set to 25 u, melted the middle of the stack at 5000 K, held it at 3200 K for 4.5 ps, cooled it to 1400 K in 9 ps and then to 100 K, and relaxed it. r²SCAN at 500 eV (PAW, Γ point, dipole correction) then relaxed it for up to 12 steps, towards 0.12 eV/Å. Atoms tagged 0 stayed where the potentials put them, and those tagged 2 moved as one body. The undoped stacks' and crystalline oxides' values were calculated beforehand in the DFT code, with the same PAW files. A threshold shift is the vacuum step of a blank, which is the same stack with a layer of HfO₂, less this stack's.", "check_against_measurements": "This method missed its check: for six elements, differences between mean shifts were 0.32 V off, where 0.25 was allowed and predicting no change gives 0.44. That supports a large change's direction, and not its size. The other quantities are unchecked. No measured shift was compared for Pb. Measured with Sr alone, in other stacks: the most negative of five caps of unknown dose (Kirsch et al., Applied Physics Letters, 2008), whose shifts were 0.25 to 0.6 V in size (Sivasubramani et al., VLSI Symposium 2007).", "limits": "There is no silicon channel, gate metal or fixed charge, and the layer was put at the interface by hand. The potentials have no explicit long-range electrostatics. PET-MAD's energies favour large dipoles more than r²SCAN's do, so it probably exaggerates differences between layers. The slab's free faces can set its gap. The melt's height is fixed by an assumed volume for each oxide, which the added thickness mostly repeats.", "note": "This is one small glass. Its step scatters from glass to glass by 0.6 to 1.2 V, depending on the layer, so only the mean of many is a prediction. A state's shares are as the DFT code divides it among the atoms, and another division would give other shares.", "zero_of_the_shifts": "The blank only adds HfO₂ to HfO₂, which should shift nothing, yet its vacuum step lies 0.26 ± 0.05 V from that of the stack with no layer, for an unknown cause. So the zero of these shifts is unsure by about that much, and those from the blank were mostly more negative than the measured ones.", "threshold_shift_of_all_cells_V": {"mean": -1.01, "standard_error": 0.082, "cells": 128, "mean_from_the_stack_with_no_layer": -0.745}, "r2SCAN": {"vacuum_step_hafnia_less_silica_eV": -0.927, "slab_gap_eV": 2.562, "highest_filled_state_shares": {"O": 0.74, "Si": 0.0, "Hf": 0.02, "Sr": 0.02, "Pb": 0.22}, "lowest_empty_state_shares": {"O": 0.36, "Si": 0.01, "Hf": 0.07, "Sr": 0.04, "Pb": 0.52}, "threshold_shift_V": -0.7, "largest_force_left_eV_per_angstrom": 0.104, "dopants": {"Pb": {"effective_coordination_number": 3.01, "oxygen_bond_angstrom": 2.256, "share_of_its_oxygens_on_Si": 0.33, "share_of_its_oxygens_on_Hf": 0.53}, "Sr": {"effective_coordination_number": 5.42, "oxygen_bond_angstrom": 2.508, "share_of_its_oxygens_on_Si": 0.44, "share_of_its_oxygens_on_Hf": 0.44}}, "Si_O_Si_bridges": 44, "oxygens_on_one_Si": 8, "O_O_bonds": 0}, "structure_from_the_learned_potentials": {"cell_angstrom": [10.5, 10.5, 30.0], "elements": "O O O Si O Si Si Si O O O O O O Si O Si Si O O O O O O Si O Si O O Si Si Si O Si O O O Si Si O O O O O O O O Si O O O Si O Si O O O O O O Si O Si O Si O Si O Si O Si O O O O O O O Hf O O O O O O Hf Hf Hf O Hf O Hf O O Hf O O O O O O O O O O Hf O O Hf O O O O Hf O Hf Hf O O O O Hf O Hf O O Hf O O O Hf Hf O O Hf Hf Hf Hf O Hf Hf O O Hf Sr Pb O O O O Sr O O O Pb Pb Pb Pb O Pb", "tags": "1010001111111110011110001100010101011111001110111010111000000010011100001121121121221222111112221212112112221122111122222121122111112122222122211111111111111111", "positions_angstrom": [[5.385, 7.598, 11.606], [4.009, 0.845, 5.98], [1.377, 1.764, 12.321], [4.506, 9.771, 6.095], [3.148, 3.468, 6.447], [2.521, 4.906, 7.044], [2.78, 4.984, 9.91], [9.021, 2.972, 9.495], [6.193, 1.186, 14.567], [9.607, 6.459, 11.701], [9.496, 2.392, 13.246], [10.258, 8.836, 12.504], [1.288, 5.5, 10.292], [2.297, 2.25, 16.295], [5.017, 0.337, 13.878], [4.399, 2.02, 8.34], [7.486, 9.611, 6.286], [3.972, 2.277, 9.919], [3.707, 1.146, 13.32], [3.361, 0.961, 10.673], [7.657, 8.486, 12.227], [7.993, 0.663, 6.145], [10.472, 0.589, 6.529], [8.596, 8.468, 5.872], [6.214, 8.986, 11.6], [6.341, 5.308, 10.415], [9.773, 7.464, 6.428], [3.448, 8.718, 5.384], [9.188, 4.302, 8.557], [2.652, 0.8, 12.134], [3.411, 1.947, 7.042], [3.608, 2.536, 17.185], [0.634, 7.739, 5.538], [0.112, 2.803, 12.179], [2.069, 1.305, 7.7], [2.255, 9.696, 12.316], [1.557, 6.963, 12.497], [9.086, 8.023, 11.676], [0.625, 5.79, 11.759], [7.692, 3.086, 10.358], [2.666, 6.396, 6.336], [0.243, 10.16, 8.925], [9.047, 8.534, 10.149], [2.788, 3.386, 10.127], [0.596, 4.371, 12.532], [9.349, 5.873, 6.355], [6.087, 9.668, 10.121], [1.273, 8.484, 11.932], [1.13, 8.254, 10.32], [8.902, 1.745, 8.423], [5.215, 2.862, 10.73], [9.834, 4.478, 7.068], [3.841, 5.901, 10.699], [6.469, 3.822, 11.098], [10.21, 2.776, 10.585], [1.863, 9.152, 7.224], [10.144, 7.732, 8.004], [6.03, 9.548, 5.513], [9.42, 3.087, 6.263], [0.948, 4.583, 7.217], [9.185, 1.55, 6.823], [3.348, 5.159, 8.401], [5.303, 6.535, 10.378], [7.209, 9.273, 7.849], [2.166, 7.961, 6.109], [4.472, 1.134, 17.224], [10.41, 8.64, 9.3], [6.625, 3.975, 12.673], [1.078, 0.036, 7.585], [4.611, 9.432, 7.692], [5.838, 8.989, 8.647], [5.655, 7.423, 9.035], [0.585, 2.447, 18.91], [0.586, 7.873, 20.862], [1.683, 4.328, 24.564], [0.67, 9.718, 18.927], [8.582, 6.132, 18.787], [4.122, 0.819, 24.614], [9.774, 0.808, 19.431], [8.347, 4.344, 20.611], [1.718, 2.582, 22.607], [4.371, 3.949, 17.12], [1.682, 0.828, 24.56], [6.935, 7.823, 24.565], [0.57, 0.849, 20.986], [5.56, 4.322, 23.091], [0.311, 4.325, 23.089], [8.228, 6.072, 24.189], [0.559, 4.239, 20.881], [7.219, 2.593, 20.504], [5.848, 0.8, 20.988], [2.034, 6.094, 20.488], [2.312, 7.91, 15.704], [4.125, 4.321, 24.615], [5.559, 0.821, 23.092], [9.372, 0.824, 24.616], [3.122, 7.833, 20.66], [1.72, 9.573, 22.606], [5.837, 4.373, 20.948], [9.375, 4.323, 24.614], [8.384, 7.836, 20.639], [3.395, 9.569, 18.855], [9.691, 2.576, 22.799], [3.11, 4.311, 20.636], [7.809, 8.28, 15.818], [8.226, 9.571, 24.19], [9.696, 9.576, 22.801], [4.443, 2.571, 22.801], [7.247, 9.551, 20.497], [3.375, 6.118, 18.842], [6.97, 6.074, 22.605], [9.694, 6.074, 22.795], [3.232, 2.551, 18.836], [4.599, 4.382, 19.204], [5.837, 7.822, 20.842], [9.798, 4.313, 19.126], [8.225, 2.573, 24.191], [4.444, 9.57, 22.798], [6.971, 9.568, 22.608], [6.934, 4.325, 24.561], [1.684, 7.822, 24.558], [4.595, 0.815, 19.361], [1.72, 6.07, 22.602], [9.87, 7.861, 19.131], [5.903, 9.701, 18.987], [4.445, 6.071, 22.798], [0.308, 0.827, 23.091], [5.774, 2.578, 19.13], [3.079, 0.84, 20.714], [5.923, 5.998, 18.943], [2.001, 9.55, 20.468], [1.905, 2.592, 20.486], [9.376, 7.821, 24.611], [8.348, 0.795, 20.834], [0.311, 7.822, 23.086], [5.563, 7.82, 23.091], [2.975, 6.07, 24.187], [2.974, 2.573, 24.19], [4.124, 7.82, 24.615], [7.256, 6.085, 20.482], [2.976, 9.57, 24.189], [6.968, 2.572, 22.608], [6.931, 0.822, 24.561], [4.614, 7.818, 19.1], [6.382, 10.067, 16.601], [9.776, 8.936, 15.498], [8.64, 9.646, 18.832], [8.606, 2.462, 18.913], [0.643, 6.035, 19.035], [5.173, 7.803, 17.092], [2.563, 10.073, 16.588], [10.046, 4.307, 17.086], [10.328, 7.631, 17.123], [5.608, 10.036, 12.608], [0.072, 2.386, 16.404], [4.267, 7.484, 14.933], [7.111, 6.366, 16.767], [7.582, 3.027, 14.313], [4.493, 9.742, 14.976], [1.464, 6.061, 16.736]]}, "structure_after_r2SCAN": {"cell_angstrom": [10.5, 10.5, 30.0], "elements": "O O O Si O Si Si Si O O O O O O Si O Si Si O O O O O O Si O Si O O Si Si Si O Si O O O Si Si O O O O O O O O Si O O O Si O Si O O O O O O Si O Si O Si O Si O Si O Si O O O O O O O Hf O O O O O O Hf Hf Hf O Hf O Hf O O Hf O O O O O O O O O O Hf O O Hf O O O O Hf O Hf Hf O O O O Hf O Hf O O Hf O O O Hf Hf O O Hf Hf Hf Hf O Hf Hf O O Hf Sr Pb O O O O Sr O O O Pb Pb Pb Pb O Pb", "tags": "1010001111111110011110001100010101011111001110111010111000000010011100001121121121221222111112221212112112221122111122222121122111112122222122211111111111111111", "positions_angstrom": [[5.444, 7.569, 11.605], [4.009, 0.845, 5.98], [1.379, 1.735, 12.283], [4.506, 9.771, 6.095], [3.148, 3.468, 6.447], [2.521, 4.906, 7.044], [2.788, 4.993, 9.914], [9.034, 2.971, 9.487], [6.266, 1.337, 14.418], [9.61, 6.448, 11.713], [9.462, 2.335, 13.126], [10.291, 8.826, 12.497], [1.283, 5.482, 10.281], [2.4, 2.609, 16.247], [5.075, 0.455, 13.811], [4.399, 2.02, 8.34], [7.486, 9.611, 6.286], [3.993, 2.264, 9.921], [3.737, 1.198, 13.23], [3.346, 0.933, 10.613], [7.683, 8.499, 12.238], [7.993, 0.663, 6.145], [10.472, 0.589, 6.529], [8.596, 8.468, 5.872], [6.238, 8.976, 11.601], [6.287, 5.257, 10.335], [9.773, 7.464, 6.428], [3.448, 8.718, 5.384], [9.188, 4.302, 8.557], [2.661, 0.787, 12.085], [3.411, 1.947, 7.042], [3.708, 2.896, 17.139], [0.634, 7.739, 5.538], [0.116, 2.773, 12.125], [2.069, 1.305, 7.7], [2.287, 9.679, 12.292], [1.566, 6.938, 12.481], [9.104, 8.02, 11.686], [0.625, 5.768, 11.751], [7.721, 3.084, 10.367], [2.666, 6.396, 6.336], [0.243, 10.16, 8.925], [9.064, 8.525, 10.157], [2.844, 3.401, 10.156], [0.581, 4.341, 12.507], [9.349, 5.873, 6.355], [6.088, 9.662, 10.123], [1.299, 8.464, 11.919], [1.148, 8.244, 10.304], [8.902, 1.745, 8.423], [5.257, 2.776, 10.749], [9.834, 4.478, 7.068], [3.82, 5.951, 10.69], [6.473, 3.805, 11.072], [10.259, 2.769, 10.524], [1.863, 9.152, 7.224], [10.144, 7.732, 8.004], [6.03, 9.548, 5.513], [9.42, 3.087, 6.263], [0.948, 4.583, 7.217], [9.185, 1.55, 6.823], [3.348, 5.159, 8.401], [5.305, 6.528, 10.366], [7.209, 9.273, 7.849], [2.166, 7.961, 6.109], [4.573, 1.494, 17.177], [10.418, 8.638, 9.301], [6.645, 4.036, 12.631], [1.078, 0.036, 7.585], [4.611, 9.432, 7.692], [5.838, 8.989, 8.647], [5.655, 7.423, 9.035], [0.678, 2.808, 18.868], [0.686, 8.242, 20.827], [1.786, 4.694, 24.526], [0.756, 10.087, 18.893], [8.664, 6.499, 18.758], [4.225, 1.185, 24.576], [9.857, 1.166, 19.408], [8.435, 4.714, 20.588], [1.821, 2.947, 22.57], [4.474, 4.31, 17.089], [1.785, 1.194, 24.523], [7.038, 8.188, 24.527], [0.666, 1.215, 20.946], [5.662, 4.688, 23.053], [0.414, 4.691, 23.051], [8.331, 6.437, 24.151], [0.654, 4.596, 20.849], [7.31, 2.958, 20.465], [5.943, 1.16, 20.943], [2.13, 6.456, 20.457], [2.37, 8.222, 15.698], [4.228, 4.687, 24.577], [5.662, 1.186, 23.054], [9.475, 1.19, 24.579], [3.218, 8.197, 20.628], [1.823, 9.939, 22.569], [5.929, 4.734, 20.912], [9.478, 4.689, 24.576], [8.476, 8.2, 20.609], [3.48, 9.928, 18.815], [9.794, 2.942, 22.761], [3.204, 4.664, 20.594], [7.935, 8.569, 15.856], [8.329, 9.937, 24.152], [9.799, 9.942, 22.763], [4.546, 2.937, 22.763], [7.338, 9.914, 20.458], [3.454, 6.481, 18.809], [7.072, 6.439, 22.568], [9.797, 6.439, 22.758], [3.319, 2.903, 18.786], [4.687, 4.746, 19.161], [5.932, 8.187, 20.811], [9.877, 4.701, 19.113], [8.328, 2.939, 24.154], [4.547, 9.936, 22.761], [7.074, 9.933, 22.57], [7.037, 4.691, 24.524], [1.787, 8.188, 24.52], [4.69, 1.174, 19.316], [1.823, 6.436, 22.564], [9.958, 8.229, 19.104], [5.99, 10.051, 18.949], [4.548, 6.437, 22.761], [0.411, 1.192, 23.053], [5.865, 2.94, 19.097], [3.18, 1.206, 20.673], [6.01, 6.357, 18.916], [2.095, 9.917, 20.427], [2.002, 2.952, 20.447], [9.479, 8.187, 24.573], [8.445, 1.154, 20.81], [0.414, 8.188, 23.048], [5.666, 8.186, 23.054], [3.078, 6.436, 24.149], [3.077, 2.938, 24.152], [4.227, 8.186, 24.577], [7.34, 6.452, 20.45], [3.079, 9.935, 24.151], [7.071, 2.937, 22.571], [7.034, 1.188, 24.524], [4.702, 8.179, 19.069], [6.47, 10.352, 16.558], [9.882, 9.239, 15.46], [8.722, 10.01, 18.803], [8.698, 2.829, 18.893], [0.722, 6.395, 19.024], [5.257, 8.135, 17.075], [2.647, 10.411, 16.538], [10.108, 4.681, 17.071], [10.442, 7.99, 17.117], [5.614, 10.011, 12.615], [0.182, 2.738, 16.49], [4.33, 7.721, 14.971], [7.213, 6.648, 16.737], [7.676, 3.122, 14.238], [4.565, 9.971, 15.005], [1.561, 6.388, 16.731]]}, "run_times": ["melt and quench of 2 cells with the learned potential PET-MAD, 64 runs (160 atoms): 2,044 to 4,398 s each on 4 vCPUs (AMD EPYC, Intel Xeon).", "r²SCAN relaxation, 128 runs (160 atoms): 132 to 1,260 s each on 16 vCPUs (AMD EPYC, Intel Xeon).", "HSE06 single point, 4 runs (160 atoms): 402 to 963 s each on 16 vCPUs (AMD EPYC, Intel Xeon)."]}